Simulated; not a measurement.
{"formula": "Mg5Pt2Ga5", "space_group": "C2/m", "property": "electric field gradients and quadrupole couplings", "method": {"name": "r²SCAN", "program": "dft", "known_error": "These runs use's own PAW data, which differ from the ground state's."}, "notes": ["The gradients are for atoms at rest. Vzz is the tensor's principal value of largest size. A coupling is the size of eQVzz/h, for the isotope's tabulated quadrupole moment Q (Stone, IAEA, INDC(NDS)-0833, 2021). A site's number counts its element's sites in the structure's order.", "Spin–orbit coupling is left out, which can move the gradients at and beside Pt. In our tests it moved some heavy elements' by next to nothing, and Bi's in Bi₂Se₃ by over half.", "We haven't compared a gradient at Pt with measurement, so the known error doesn't cover it."], "values": {"sites": {"Mg1": {"Vzz_1e21_V_per_m2": 2.72, "asymmetry": 0.58, "isotope": "25Mg", "quadrupole_coupling_size_MHz": 13.1, "highest_NQR_line_MHz": 3.71}, "Mg2": {"Vzz_1e21_V_per_m2": -1.29, "asymmetry": 0.21, "isotope": "25Mg", "quadrupole_coupling_size_MHz": 6.19, "highest_NQR_line_MHz": 1.84}, "Mg3": {"Vzz_1e21_V_per_m2": -1.64, "asymmetry": 0.73, "isotope": "25Mg", "quadrupole_coupling_size_MHz": 7.88, "highest_NQR_line_MHz": 2.18}, "Pt": {"Vzz_1e21_V_per_m2": 12.1, "asymmetry": 0.48, "Vzz_axis": "at 80° to its shortest bond (to Ga)"}, "Ga1": {"Vzz_1e21_V_per_m2": -9.34, "asymmetry": 0.38, "isotope": "69Ga", "quadrupole_coupling_size_MHz": 38.6, "highest_NQR_line_MHz": 19.8}, "Ga2": {"Vzz_1e21_V_per_m2": 14.9, "asymmetry": 0.42, "isotope": "69Ga", "quadrupole_coupling_size_MHz": 61.4, "highest_NQR_line_MHz": 31.6}, "Ga3": {"Vzz_1e21_V_per_m2": -6.22, "asymmetry": 0.35, "isotope": "69Ga", "quadrupole_coupling_size_MHz": 25.7, "highest_NQR_line_MHz": 13.1}}}, "structure": {"cell": {"a": 14.131, "b": 4.324, "c": 9.496, "beta": 131.68}, "sites": [["Mg", "2a", 0, 0, 0], ["Mg", "4i", 0.1255, 0, 0.8344], ["Mg", "4i", 0.1717, 0, 0.5228], ["Pt", "4i", 0.3515, 0, 0.919], ["Ga", "2d", 0, 0.5, 0.5], ["Ga", "4i", 0.2656, 0, 0.2307], ["Ga", "4i", 0.4421, 0, 0.7371]], "relaxed_in": "r²SCAN", "starting_structure": "a calculated one from the Alexandria database"}, "ground_state": {"method": "r²SCAN", "program": "dft", "energy_above_hull_meV_per_atom": 63, "magnetic_order": "none"}, "notes_on_the_results": {"notes": ["By Löwdin's projections in the DFT code, Pt's d orbitals hold 9.21 electrons, and dxy + dx²−y² − (dxz + dyz)/2 − dz² is −0.06, with z along the axis of Vzz. These counts move charge from anions to cations, so they compare only between sites with like neighbours, and to about 0.03 electron. A positive imbalance makes Vzz more positive, but uneven p orbitals, which aren't counted, often outweigh it.", "The gradient at Pt is what is left of large parts that cancel.", "At Mg1, Mg2, Mg3, Ga1, Ga2 and Ga3, a coarser mesh of k-points may change the gradient by up to a quarter, or by 0.04 × 10²¹ V/m² where it is small."]}, "run_times": {"this_property": ["r²SCAN single point with electric field gradients (12 atoms, 882 k-points): 2.0 min on 4 vCPUs (Intel Xeon).", "r²SCAN single point with electric field gradients on a coarser k-mesh as a check (12 atoms, 432 k-points): 46 s on 4 vCPUs (Intel Xeon).", "r²SCAN single point (12 atoms, 432 k-points): 18 s on 16 vCPUs (AMD EPYC).", "Together these used 16 vCPU-minutes."]}}